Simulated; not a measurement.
{"material": "amorphous SiO₂/largely crystalline HfO₂ with an oxide layer of 50% Ba and 50% La", "family": "dipole layers between amorphous silica and largely crystalline hafnia", "design": {"dopant": "Ba", "codopant": "La", "share": 50}, "added_cations_1e14_per_cm2": {"Ba": 3.63, "La": 3.63}, "method": "Learned potentials made this structure. NEP89 quenched the two films, and PET-MAD relaxed them, and then, with every mass set to 25 u, melted the middle of the stack at 5000 K, held it at 3200 K for 4.5 ps, cooled it to 1400 K in 9 ps and then to 100 K, and relaxed it. r²SCAN at 500 eV (PAW, Γ point, dipole correction) then relaxed it for up to 12 steps, towards 0.12 eV/Å. Atoms tagged 0 stayed where the potentials put them, and those tagged 2 moved as one body. The undoped stacks' and crystalline oxides' values were calculated beforehand in the DFT code, with the same PAW files. A threshold shift is the vacuum step of a blank, which is the same stack with a layer of HfO₂, less this stack's.", "check_against_measurements": "This method missed its check: for six elements, differences between mean shifts were 0.32 V off, where 0.25 was allowed and predicting no change gives 0.44. That supports a large change's direction, and not its size. The other quantities are unchecked. No measured shift was compared for Ba.", "limits": "There is no silicon channel, gate metal or fixed charge, and the layer was put at the interface by hand. The potentials have no explicit long-range electrostatics. PET-MAD's energies favour large dipoles more than r²SCAN's do, so it probably exaggerates differences between layers. The slab's free faces can set its gap. The melt's height is fixed by an assumed volume for each oxide, which the added thickness mostly repeats.", "note": "This is one small glass. Its step scatters from glass to glass by 0.6 to 1.2 V, depending on the layer, so only the mean of many is a prediction. A state's shares are as the DFT code divides it among the atoms, and another division would give other shares.", "zero_of_the_shifts": "The blank only adds HfO₂ to HfO₂, which should shift nothing, yet its vacuum step lies 0.26 ± 0.05 V from that of the stack with no layer, for an unknown cause. So the zero of these shifts is unsure by about that much, and those from the blank were mostly more negative than the measured ones.", "threshold_shift_of_all_cells_V": {"mean": -1.017, "standard_error": 0.071, "cells": 128, "mean_from_the_stack_with_no_layer": -0.752}, "r2SCAN": {"vacuum_step_hafnia_less_silica_eV": -1.182, "slab_gap_eV": 3.791, "highest_filled_state_shares": {"Si": 0.03, "O": 0.92, "Hf": 0.0, "Ba": 0.04, "La": 0.0}, "lowest_empty_state_shares": {"Si": 0.0, "O": 0.4, "Hf": 0.6, "Ba": 0.0, "La": 0.0}, "threshold_shift_V": -1.22, "largest_force_left_eV_per_angstrom": 0.108, "dopants": {"Ba": {"effective_coordination_number": 5.13, "oxygen_bond_angstrom": 2.66, "share_of_its_oxygens_on_Si": 0.84, "share_of_its_oxygens_on_Hf": 0.16}, "La": {"effective_coordination_number": 5.05, "oxygen_bond_angstrom": 2.41, "share_of_its_oxygens_on_Si": 0.28, "share_of_its_oxygens_on_Hf": 0.67}}, "Si_O_Si_bridges": 43, "oxygens_on_one_Si": 10, "O_O_bonds": 0}, "structure_from_the_learned_potentials": {"cell_angstrom": [10.5, 10.5, 30.0], "elements": "Si O O O O O Si Si Si O O Si O O O O Si O Si O O Si Si O O O Si O O Si O O Si Si O Si O Si O O Si Si Si O O O O O Si O O O O O O O O O Si O O O Si O Si O Si O O O Si O Hf Hf Hf O O O O O O O O O O O O Hf Hf Hf O O Hf Hf Hf O Hf Hf O Hf Hf O O O O O Hf O O O Hf Hf O Hf O O O Hf O Hf O O O O O O O O Hf O O O O O O Hf Hf Hf O Hf O O O O Ba O La Ba Ba La La O O O O O O Ba O O La O", "tags": "111000101110100101011000000101000111100011001001010100101011011010010101222211222112211111121122212121211122111121112212211112222212212122211122111111111111111111", "positions_angstrom": [[9.668, 6.132, 11.132], [8.966, 5.163, 10.03], [5.034, 9.718, 10.376], [1.648, 9.165, 5.808], [3.771, 7.743, 5.43], [7.476, 1.032, 6.071], [2.458, 4.089, 13.621], [8.667, 5.42, 8.484], [10.05, 5.302, 14.076], [2.686, 2.468, 13.52], [6.076, 3.712, 11.315], [5.131, 8.196, 6.217], [10.482, 9.404, 12.627], [7.151, 5.95, 8.364], [3.136, 3.356, 7.373], [6.327, 7.482, 11.05], [9.757, 3.975, 6.462], [9.372, 5.443, 12.552], [4.71, 3.02, 7.345], [3.99, 2.005, 11.226], [2.153, 4.421, 9.43], [0.182, 9.459, 6.424], [2.316, 7.725, 6.126], [6.136, 0.165, 8.093], [9.752, 8.157, 6.086], [8.655, 4.036, 7.65], [6.038, 0.501, 6.533], [1.935, 0.476, 11.992], [9.465, 2.635, 5.656], [1.522, 4.598, 10.919], [4.958, 1.707, 6.407], [1.26, 6.576, 5.707], [10.224, 6.617, 6.271], [3.203, 1.336, 12.479], [3.653, 4.534, 14.593], [5.347, 2.567, 10.498], [7.883, 1.852, 18.862], [5.891, 5.716, 7.375], [1.317, 1.88, 8.675], [0.708, 3.971, 7.179], [6.323, 10.408, 9.666], [4.909, 8.272, 11.084], [0.189, 0.71, 8.833], [9.818, 6.382, 7.843], [7.512, 9.121, 12.706], [0.458, 9.828, 8.0], [9.933, 0.17, 5.708], [6.454, 1.323, 10.445], [9.016, 1.282, 6.424], [0.523, 3.446, 11.197], [6.062, 6.858, 6.201], [10.378, 0.452, 10.374], [9.345, 1.273, 8.045], [4.539, 5.926, 8.267], [3.73, 7.547, 10.174], [2.402, 7.455, 7.736], [9.011, 7.571, 10.979], [9.585, 5.311, 5.533], [0.262, 0.337, 12.029], [2.632, 4.817, 12.13], [4.741, 8.423, 7.788], [5.574, 9.364, 15.097], [4.374, 9.406, 14.014], [5.104, 2.772, 8.889], [7.687, 8.474, 11.295], [5.697, 9.625, 5.71], [1.774, 3.389, 8.244], [0.77, 6.119, 10.873], [5.662, 4.224, 6.775], [4.437, 8.404, 12.643], [3.788, 7.325, 8.543], [7.623, 9.516, 10.006], [4.354, 4.547, 24.13], [7.854, 9.8, 24.148], [6.104, 1.883, 23.034], [7.854, 0.768, 22.756], [4.79, 7.95, 18.31], [4.39, 10.415, 19.956], [6.106, 8.505, 24.518], [4.355, 3.294, 22.546], [7.858, 8.549, 22.563], [9.356, 1.623, 16.485], [6.094, 7.621, 20.917], [6.102, 5.695, 24.563], [6.101, 0.449, 24.57], [7.934, 7.231, 18.9], [4.897, 5.312, 19.726], [2.724, 0.88, 18.993], [4.35, 8.424, 20.286], [6.178, 9.119, 17.055], [8.091, 9.625, 16.896], [4.354, 0.767, 22.748], [9.494, 5.923, 19.202], [0.824, 2.95, 20.429], [4.354, 9.802, 24.145], [0.854, 0.768, 22.749], [0.854, 4.549, 24.136], [8.033, 3.154, 20.417], [4.356, 8.547, 22.562], [5.968, 1.058, 19.158], [7.853, 4.547, 24.134], [9.835, 4.334, 20.32], [2.604, 0.451, 24.566], [9.637, 9.62, 19.785], [2.649, 7.515, 20.908], [7.595, 4.7, 19.166], [2.606, 7.137, 23.043], [9.601, 3.255, 24.509], [9.562, 1.948, 20.998], [6.742, 7.199, 16.602], [6.137, 5.973, 18.306], [0.8, 8.376, 20.311], [9.607, 8.508, 24.519], [7.945, 8.567, 20.396], [2.223, 4.317, 20.003], [5.746, 0.695, 17.23], [7.855, 6.023, 22.75], [9.603, 1.886, 23.038], [6.117, 2.366, 20.832], [9.606, 7.138, 23.044], [2.606, 5.696, 24.563], [2.091, 9.486, 19.255], [3.032, 8.892, 14.735], [9.576, 7.254, 20.95], [2.601, 1.942, 20.92], [2.605, 3.256, 24.501], [0.85, 3.295, 22.552], [9.605, 0.451, 24.57], [2.604, 1.884, 23.032], [7.854, 3.296, 22.548], [0.167, 9.448, 16.905], [9.604, 5.696, 24.564], [0.856, 6.02, 22.75], [2.959, 0.445, 17.103], [0.854, 8.546, 22.562], [9.602, 0.315, 17.87], [0.854, 9.802, 24.144], [6.105, 7.138, 23.042], [6.103, 3.253, 24.503], [4.033, 3.705, 20.381], [6.455, 2.717, 15.028], [0.01, 6.776, 14.575], [4.356, 6.02, 22.745], [2.604, 8.508, 24.516], [8.07, 0.466, 14.309], [6.786, 9.723, 19.251], [8.106, 3.51, 16.684], [1.71, 7.804, 12.767], [8.715, 2.689, 10.918], [2.279, 8.778, 16.918], [9.105, 7.478, 16.301], [9.476, 5.436, 17.319], [5.823, 4.509, 17.062], [0.786, 1.595, 18.87], [4.236, 0.42, 13.384], [4.262, 2.397, 18.806], [8.734, 4.774, 14.825], [6.157, 4.965, 13.552], [9.841, 1.427, 12.741], [0.916, 4.396, 14.088], [4.56, 2.602, 16.076], [0.564, 7.168, 18.768]]}, "structure_after_r2SCAN": {"cell_angstrom": [10.5, 10.5, 30.0], "elements": "Si O O O O O Si Si Si O O Si O O O O Si O Si O O Si Si O O O Si O O Si O O Si Si O Si O Si O O Si Si Si O O O O O Si O O O O O O O O O Si O O O Si O Si O Si O O O Si O Hf Hf Hf O O O O O O O O O O O O Hf Hf Hf O O Hf Hf Hf O Hf Hf O Hf Hf O O O O O Hf O O O Hf Hf O Hf O O O Hf O Hf O O O O O O O O Hf O O O O O O Hf Hf Hf O Hf O O O O Ba O La Ba Ba La La O O O O O O Ba O O La O", "tags": "111000101110100101011000000101000111100011001001010100101011011010010101222211222112211111121122212121211122111121112212211112222212212122211122111111111111111111", "positions_angstrom": [[9.65, 6.227, 11.008], [8.96, 5.122, 10.024], [4.934, 9.773, 10.312], [1.648, 9.165, 5.808], [3.771, 7.743, 5.43], [7.476, 1.032, 6.071], [2.261, 4.177, 13.584], [8.667, 5.42, 8.484], [9.913, 5.413, 14.049], [2.604, 2.575, 13.516], [5.987, 3.795, 11.316], [5.131, 8.196, 6.217], [10.593, 9.16, 12.286], [7.151, 5.95, 8.364], [3.136, 3.356, 7.373], [6.246, 7.571, 11.058], [9.757, 3.975, 6.462], [9.438, 5.709, 12.494], [4.71, 3.02, 7.345], [3.865, 2.127, 11.19], [2.161, 4.406, 9.43], [0.182, 9.459, 6.424], [2.316, 7.725, 6.126], [6.136, 0.165, 8.093], [9.752, 8.157, 6.086], [8.655, 4.036, 7.65], [6.038, 0.501, 6.533], [1.822, 0.577, 11.963], [9.465, 2.635, 5.656], [1.437, 4.64, 10.854], [4.958, 1.707, 6.407], [1.26, 6.576, 5.707], [10.224, 6.617, 6.271], [3.067, 1.447, 12.427], [3.374, 4.751, 14.575], [5.266, 2.641, 10.509], [7.435, 2.074, 18.636], [5.891, 5.716, 7.375], [1.317, 1.88, 8.675], [0.708, 3.971, 7.179], [6.259, 10.479, 9.69], [4.828, 8.344, 11.044], [0.189, 0.71, 8.833], [9.818, 6.382, 7.843], [7.674, 8.847, 12.857], [0.458, 9.828, 8.0], [9.933, 0.17, 5.708], [6.348, 1.376, 10.511], [9.016, 1.282, 6.424], [0.453, 3.485, 11.182], [6.062, 6.858, 6.201], [10.303, 0.488, 10.347], [9.345, 1.273, 8.045], [4.539, 5.926, 8.267], [3.69, 7.549, 10.164], [2.402, 7.455, 7.736], [8.878, 7.577, 10.704], [9.585, 5.311, 5.533], [0.196, 0.194, 11.957], [2.5, 4.883, 12.099], [4.741, 8.423, 7.788], [5.432, 9.507, 14.93], [4.189, 9.509, 13.927], [5.104, 2.772, 8.889], [7.666, 8.464, 11.331], [5.697, 9.625, 5.71], [1.774, 3.389, 8.244], [0.741, 6.164, 10.691], [5.662, 4.224, 6.775], [4.318, 8.495, 12.586], [3.788, 7.325, 8.543], [7.549, 9.652, 10.182], [3.889, 4.731, 23.91], [7.39, 9.983, 23.929], [5.639, 2.066, 22.814], [7.389, 0.951, 22.536], [4.369, 8.11, 18.119], [3.99, 10.575, 19.754], [5.641, 8.689, 24.298], [3.89, 3.478, 22.326], [7.393, 8.732, 22.343], [8.95, 1.747, 16.278], [5.639, 7.795, 20.693], [5.637, 5.878, 24.343], [5.636, 0.632, 24.35], [7.487, 7.443, 18.668], [4.428, 5.448, 19.477], [2.32, 0.992, 18.766], [3.872, 8.588, 20.086], [5.816, 9.245, 16.929], [7.714, 9.77, 16.727], [3.889, 0.95, 22.528], [9.052, 6.119, 18.969], [0.39, 3.072, 20.194], [3.889, 9.985, 23.925], [0.389, 0.952, 22.529], [0.389, 4.732, 23.916], [7.591, 3.342, 20.2], [3.892, 8.73, 22.342], [5.544, 1.235, 18.94], [7.388, 4.73, 23.914], [9.425, 4.455, 19.969], [2.139, 0.635, 24.346], [9.22, 9.774, 19.575], [2.19, 7.64, 20.714], [7.158, 4.933, 19.018], [2.141, 7.32, 22.823], [9.136, 3.439, 24.289], [9.105, 2.123, 20.782], [6.314, 7.326, 16.383], [5.712, 6.124, 18.102], [0.362, 8.528, 20.11], [9.142, 8.691, 24.299], [7.502, 8.735, 20.183], [1.784, 4.427, 19.731], [5.345, 0.83, 17.017], [7.39, 6.206, 22.53], [9.138, 2.069, 22.818], [5.661, 2.54, 20.612], [9.141, 7.322, 22.824], [2.141, 5.879, 24.344], [1.732, 9.592, 19.099], [2.879, 8.952, 14.658], [9.119, 7.412, 20.732], [2.159, 2.08, 20.702], [2.14, 3.439, 24.281], [0.385, 3.478, 22.332], [9.14, 0.634, 24.35], [2.139, 2.068, 22.812], [7.389, 3.479, 22.329], [-0.222, 9.582, 16.694], [9.139, 5.879, 24.344], [0.391, 6.203, 22.53], [2.558, 0.507, 16.913], [0.39, 8.729, 22.342], [9.236, 0.443, 17.665], [0.389, 9.986, 23.925], [5.64, 7.321, 22.822], [5.638, 3.437, 24.283], [3.591, 3.843, 20.149], [6.149, 2.887, 14.83], [-0.055, 6.812, 14.673], [3.891, 6.204, 22.525], [2.139, 8.691, 24.296], [7.644, 0.607, 14.22], [6.388, 9.922, 19.05], [7.74, 3.671, 16.505], [1.735, 7.581, 12.792], [8.656, 2.685, 11.067], [1.864, 8.803, 16.761], [8.684, 7.673, 15.98], [9.004, 5.666, 17.091], [5.461, 4.618, 16.89], [0.367, 1.691, 18.648], [4.099, 0.522, 13.307], [3.831, 2.532, 18.565], [8.497, 4.894, 14.604], [5.898, 5.179, 13.48], [9.702, 1.155, 12.76], [0.707, 4.406, 14.028], [4.221, 2.731, 15.901], [0.155, 7.332, 18.567]]}, "run_times": ["melt and quench of 2 cells with the learned potential PET-MAD, 64 runs (162 atoms): 1,986 to 5,332 s each on 4 vCPUs (AMD EPYC, Intel Xeon).", "r²SCAN relaxation, 128 runs (162 atoms): 138 to 1,000 s each on 16 vCPUs (AMD EPYC, Intel Xeon).", "HSE06 single point, 4 runs (162 atoms): 457 to 751 s each on 16 vCPUs (AMD EPYC)."]}